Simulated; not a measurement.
{"formula": "Ag2PtI6", "space_group": "P-31m", "property": "refractive index and optical absorption", "method": {"name": "r²SCAN+rVV10 by independent particles, moved to HSE06's gap, without excitons, local fields, phonons or spin–orbit coupling", "program": "dft", "known_error": "In our tests on 54 crystals with direct gaps over 1.2 eV, it missed the refractive index measured below the gap by 3% on average, while Abbe numbers were about a quarter too high, and absorption near the edge was often only half the measured."}, "notes": ["The onsets share the error of HSE06's gap. In our tests on nine compounds of Pd, Pt or Ir without moments, none an oxide, fluoride or chloride, HSE06 missed the measured gap by 0.3 eV on average, either way.", "The remaining notes are on the crystal's structure and ground state.", "r²SCAN+rVV10 puts Cu's and Ag's filled d levels too high, so such a compound's gap is typically 1 to 2 eV too narrow, and can close."], "structure": {"cell": {"a": 7.253, "c": 6.808}, "sites": [["Ag", "2c", "1/3", "2/3", 0], ["Pt", "1a", 0, 0, 0], ["I", "6k", 0.3, 0, 0.2335]], "relaxed_in": "r²SCAN+rVV10", "starting_structure": "a calculated one, made by putting other elements into a structure from the Materials Project or the Crystallography Open Database and relaxing it with the learned potential PET-OMat"}, "values": {"refractive_index_at_long_wavelengths": 2.67, "electronic_permittivity": 7.11, "refractive_index_at_589_nm": 2.65, "refractive_index_at_589_nm_by_polarisation": {"across c": 2.81, "along c": 2.31}, "birefringence_at_long_wavelengths": 0.172, "birefringence_at_589_nm": 0.499, "abbe_number": null, "onset_of_direct_absorption_at_1_per_μm_eV": 1.42, "onset_above_band_gap_eV": 0.16, "onset_of_direct_absorption_at_10_per_μm_eV": 1.72, "direct_absorption_at_589_nm_per_μm": 11, "efficiency_of_an_ideal_solar_cell_0.5_μm_thick_by_direct_absorption_percent": 28.6}, "ground_state": {"method": "r²SCAN+rVV10", "program": "dft", "energy_above_hull_meV_per_atom": 7, "magnetic_order": "none"}, "notes_on_the_results": {"notes": ["Every transition is moved up by 0.70 eV, which makes the least direct gap 1.38 eV, as in HSE06. The band gap in HSE06 is 1.26 eV, and without phonons nothing is absorbed between the two.", "The transition across r²SCAN+rVV10's least direct gap, at M, is forbidden or nearly so: its Kane energy 2|p|²/m is under 0.01 eV. The first transition at that point whose mean Kane energy is 1 eV or more lies 1.30 eV higher.", "Some polarisation reaches 1 per μm at 1.41 eV, and at 1.50 eV all of them do, a spread of 0.09 eV. By axis, it is first reached at 1.41 eV across c and 1.50 eV along c.", "Up to 8 eV, the mean ε₂, smoothed by 0.1 eV, has 5 peaks, of which the lowest in energy and the most prominent are 4.3 at 1.8 eV, 5.6 at 2.7 eV, 5.9 at 3.9 eV and 8.9 at 6.6 eV.", "Light of 589 nm lies above the direct gap, so the index there is the real part of a complex one, which we haven't tested and which can change fast with the wavelength. The mean index doesn't rise from 656 nm to 486, where it is 2.89 and 2.73, so it has no Abbe number.", "Sunlight (AM1.5G) offers 37.1 mA/cm² above the band gap of 1.26 eV, of which a film 500 nm thick on a mirror, with no reflection at its front, absorbs 32.3 by direct transitions. With only the radiative loss of a perfect absorber with that gap, a film's efficiency would be 28.6%. That is as uncertain as the absorption near the edge.", "The shift exceeds the gap that it corrects, so the strength of the absorption near the edge is uncertain. Local fields would lower the index and the absorption most for light polarised perpendicular to its layers. In our tests on four layered semiconductors, that index less the one within the layers was 0.2 to 0.6 too high, so a large birefringence may be half the real one, and a small one many times too small or of the wrong sign. If p, d or f levels of Pt and I form a band edge, spin–orbit coupling mixes them, which can brighten a weak or forbidden transition, though not one that parity forbids, and can shrink the spread between polarisations.", "Spin–orbit coupling, which is left out, narrows the band gap by 0.11 eV, but hardly changes the least direct one."]}, "run_times": {"this_property": ["HSE06 single point with band energies (9 atoms, 4×4×4 k-mesh, bands at 3 k-points): 63 s on 16 vCPUs (Intel Xeon).", "r²SCAN+rVV10 single point with independent-particle optics (9 atoms, 5×5×5 k-mesh, 138 bands, k·p interpolation between the k-points): 2.4 min on 4 vCPUs (Intel Xeon).", "r²SCAN+rVV10 single point with independent-particle optics (9 atoms, 5×5×5 k-mesh, 1 k-point for the optics, 21 empty bands): 46 s on 4 vCPUs (Intel Xeon).", "Together these used 29 vCPU-minutes."]}}